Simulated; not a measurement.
{"formula": "Zr2Co2Ir2ZnIn", "space_group": "P-4m2", "property": "magnetocrystalline anisotropy and orbital moments", "method": {"name": "r²SCAN with spin–orbit coupling, in the projected form, by second variation, summed by tetrahedra, without the spins' canting", "program": "dft", "known_error": "On 20 ferromagnetic metals in our tests, given their measured structures and orders, it had the measured easy direction for 16 and the anisotropy constant within a factor of two for 10, but another order can reverse its sign. r²SCAN has no unique form for spins that can tilt. On 60 random magnets with small cells, in the DFT code but with smearing, older PAW data and coarser k-meshes, the spin–orbit part in its multicollinear form, which we trust less, differed from the projected form's by a median of 21%, and had the other sign for 6."}, "notes": ["In the calculated order, spins are opposed in all of the Co–Co pairs at 4.38 Å and in none at 4.48 Å. The real crystal's pattern can be another.", "With so heavy an element, second variation can be a third off a self-consistent result.", "The anisotropy is for 0 K, and includes the dipolar energy. We haven't tested the orbital moments against measurements.", "The remaining notes are on the crystal's structure and ground state.", "r²SCAN puts the magnetic metals Cr, Fe and Co too low in energy beside many of their compounds, so one that has been made can seem unstable, most of all where that element is among its competing phases.", "r²SCAN can give a metal moments that are too large, or that the real one lacks, and can choose the wrong order."], "values": {"anisotropy_constant_MJ_per_m3": -5.84, "anisotropy_energy_meV_per_magnetic_atom": -2.3, "easy_plane_at_right_angles_to": "c", "direction_is_clear_of_the_k_point_error": true, "orbital_moments_μB": {"spins along c": {"Co": 0.045, "Ir": 0.032}, "spins along a": {"Co": 0.05, "Ir": 0.025}}}, "structure": {"cell": {"a": 4.477, "c": 6.299}, "sites": [["Zr", "1a", 0, 0, 0], ["Zr", "1c", 0.5, 0.5, 0.5], ["Co", "2g", 0, 0.5, 0.2403], ["Ir", "2g", 0, 0.5, 0.7573], ["Zn", "1b", 0.5, 0.5, 0], ["In", "1d", 0, 0, 0.5]], "relaxed_in": "r²SCAN", "starting_structure": "a calculated one from the Open Quantum Materials Database"}, "ground_state": {"method": "r²SCAN", "program": "dft", "energy_above_hull_meV_per_atom": 65, "magnetic_order": "antiferromagnetic"}, "notes_on_the_results": {"notes": ["Spin–orbit coupling is added to the collinear state by second variation. In r²SCAN the spin moments within atomic spheres are Co ±1.47, Ir ±0.14 μB.", "The spins lie in the plane at right angles to c. Along c they cost 2.30 meV per magnetic atom more, so K = −5.84 MJ/m³, to within about 0.13 from the k-points and how they are summed.", "In meV per magnetic atom, the energy along a less that along c is made of −2.31 from spin–orbit coupling in second variation with smearing, +0.01 from removing the smearing and −0.01 from the dipolar fields between the atoms (without a sample's shape). Half the change in each element's spin–orbit energy is Zr +0.14, Co −0.18, Ir −2.15, Zn +0.03, In +0.03. That splits what two elements cause together equally between them, and would add up to the first part if second order were exact.", "Orbital moments are means over a site's atoms, projected on orthogonalised (Löwdin) atomic orbitals, in second variation, and positive where parallel to the atom's spin.", "The dipolar part is summed over the spin density of the run without spin–orbit coupling. It leaves out each atom's field on itself, taking an atom to be all the points that lie nearest to it.", "In its projected form, r²SCAN sees the spin density only along the direction that is being tested, so a tilt of the spins away from that direction has no exchange field. Symmetry lets the spins cant when they lie along some of these directions. The projected form leaves out the energy of that canting, which can exceed the whole anisotropy, and reverse its sign.", "The finest k-mesh has 3,456 points. The directions' energies are summed on it by tetrahedra, which have no smearing but converge more slowly with the k-mesh. The density, the spin and orbital moments and the elements' shares have a Gaussian smearing of 0.1 eV. The PAW data and the cutoff, of 627 eV, are the defaults of the DFT code."]}, "run_times": {"this_property": ["r²SCAN single point (8 atoms, 432 k-points, spin-polarised): 66 s on 4 vCPUs (Intel Xeon).", "NumPy and SciPy, dipolar sum over the spin density: 4 s on 4 vCPUs (Intel Xeon).", "r²SCAN single point with force-theorem magnetic anisotropy, continued from the converged state (8 atoms, 432 k-points, 3,456-point k-mesh for the non-self-consistent bands, spin-polarised): 9.7 min on 4 vCPUs (Intel Xeon).", "Together these used 44 vCPU-minutes."]}}